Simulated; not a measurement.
{"formula": "PtAu4Zn5", "space_group": "P4/mmm", "property": "Bader charges", "method": {"name": "r²SCAN, with Bader's analysis of the density", "program": "our DFT code", "known_error": "In our tests on over 100 crystals, our DFT code's and VASP's mean charges of an element differed by 0.01 e in the median, and by about 0.3 e at most, in perchlorates, where our DFT code's match a calculation with all the electrons."}, "notes": ["A Bader charge is not an oxidation state: in a salt it's usually smaller, and in an alloy it also counts how the atoms share the space.", "Our own script averages the atoms' charges, and gives any maximum of the density on a bond between two like atoms of a non-metal or metalloid to those atoms.", "Electrons between the atoms, as in an electride, count as an atom's unless the density has a maximum there.", "The values leave out spin–orbit coupling."], "structure": {"cell": {"a": 3.039, "c": 16.608}, "sites": [["Pt", "1a", 0, 0, 0], ["Au", "2g", 0, 0, 0.1956], ["Au", "2g", 0, 0, 0.3989], ["Zn", "1d", 0.5, 0.5, 0.5], ["Zn", "2h", 0.5, 0.5, 0.0925], ["Zn", "2h", 0.5, 0.5, 0.2968]], "relaxed_in": "r²SCAN", "starting_structure": "a calculated one from the Alexandria database"}, "values": {"mean_charges_e": {"Pt": -0.76, "Au": -0.6, "Zn": 0.63}, "mean_basin_volumes_Å3": {"Pt": 18.9, "Au": 19.8, "Zn": 11.1}}, "ground_state": {"method": "r²SCAN", "program": "our DFT code", "energy_above_hull_meV_per_atom": 21, "magnetic_order": "none"}, "run_times": {"this_property": ["Our DFT code, r²SCAN single point with Bader charges (10 atoms, 576 k-points): 33 s on 4 vCPUs (AMD EPYC)."]}}